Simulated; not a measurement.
{"formula": "CsK2SrCl5", "space_group": "Immm", "property": "effective masses", "method": {"name": "r²SCAN+rVV10 without spin–orbit coupling or phonons, as the bare bands' conductivity masses, averaged over each edge's carriers at 300 K", "program": "The DFT code and BoltzTraP2 26.3.1", "known_error": "In our tests against HSE06 with spin–orbit coupling, r²SCAN's mean masses were 8% off for the electrons of 12 semiconductors and 13% off for the holes of nine, which were mostly too light."}, "notes": ["A carrier's mass is the harmonic mean over directions.", "The distance to the next band is the least at one k-point, among the states within 0.1 eV of the edge.", "Values are capped at 50 mₑ. A heavier mass is only rough, and the interpolation's noise can make it far too light.", "Coordinates of k are in the reciprocal axes of the conventional cell.", "The remaining notes are on the crystal's structure and ground state.", "The gap of a halide in r²SCAN+rVV10 is typically 25 to 35% too narrow, by our tests."], "structure": {"cell": {"a": 5.435, "b": 7.639, "c": 15.17}, "sites": [["Cs", "2a", 0, 0, 0], ["K", "4j", 0.5, 0, 0.2931], ["Sr", "2c", 0.5, 0.5, 0], ["Cl", "2d", 0.5, 0, 0.5], ["Cl", "8l", 0, 0.2504, 0.3622]], "relaxed_in": "r²SCAN+rVV10", "starting_structure": "a calculated one from the Alexandria database"}, "values": {"electron_mass_mₑ": 0.48, "electron_masses_by_direction_mₑ": {"along c": 0.46, "along a": 0.46, "along b": 0.5}, "electron_density_of_states_mass_mₑ": 0.47, "effective_density_of_conduction_states_at_300_K_per_cm3": 8.1e+18, "conduction_bottom_at": "Γ", "distance_to_the_next_conduction_band_eV": 1.18, "hole_mass_mₑ": 2.7, "hole_masses_by_direction_mₑ": {"along b": 0.92, "along c": 42, "along a": "over 50"}, "hole_density_of_states_mass_mₑ": 10, "effective_density_of_valence_states_at_300_K_per_cm3": 7.9e+20, "valence_top_at": "zone-boundary point k = (0, 0, 1)", "distance_to_the_next_valence_band_eV": 0.0}, "ground_state": {"method": "r²SCAN+rVV10", "program": "dft", "energy_above_hull_meV_per_atom": 74, "magnetic_order": "none"}, "notes_on_the_results": {"notes": ["Holes, whose edge lies at the zone-boundary point k = (0, 0, 1): 0.92 mₑ along b, 42.1 along c and 140 along a, with a harmonic mean of 2.68. Their density-of-states mass, with all bands and valleys, is 10.0 mₑ. At the edge's own wavevector, the next band lies 0.02 eV lower. Among the states within 0.1 eV of the edge, that vertical distance falls to zero."]}, "run_times": {"this_property": ["r²SCAN+rVV10 single point with band energies, 3 runs (9 atoms, 36 k-points): from 10 s (bands at 1 k-point) to 18 s (bands at 34 k-points) on 4 vCPUs (Intel Xeon), summing to 40 s.", "r²SCAN+rVV10 single point with band energies, 4 runs (9 atoms, 36 k-points): from 10 s (bands at 211 k-points) to 25 s (bands at 320 k-points) on 16 vCPUs (Intel Xeon), summing to 72 s.", "BoltzTraP2, band interpolation and Boltzmann transport (9 atoms, 5 bands, 485 irreducible k-points): 10 s on 4 vCPUs (AMD EPYC).", "Together these used 23 vCPU-minutes."]}}